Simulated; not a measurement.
{"formula": "Ba4Ag3Sn", "space_group": "Pmm2", "property": "electric field gradients and quadrupole couplings", "method": {"name": "r²SCAN", "program": "dft", "known_error": "In our tests on 74 crystals, 83 quadrupole couplings of various elements lay typically 10% from the measured ones, and within 25% four times in five, though small ones can be far off."}, "notes": ["The gradients are for atoms at rest. Vzz is the tensor's principal value of largest size. A coupling is the size of eQVzz/h, for the isotope's tabulated quadrupole moment Q (Stone, IAEA, INDC(NDS)-0833, 2021). A site's number counts its element's sites in the structure's order.", "Spin–orbit coupling is left out, which can move the gradients at and beside Sn. In our tests it moved some heavy elements' by next to nothing, and Bi's in Bi₂Se₃ by over half."], "caution": "Some of these results are doubtful; see the notes after them.", "values": {"sites": {"Ba1": {"Vzz_1e21_V_per_m2": 10.6, "asymmetry": 0.02, "Vzz_axis": "along c (towards a neighbouring Ag)", "isotope": "137Ba", "quadrupole_coupling_size_MHz": 60.5, "highest_NQR_line_MHz": 30.3}, "Ba2": {"Vzz_1e21_V_per_m2": 4.1, "asymmetry": 0.9, "Vzz_axis": "along b", "isotope": "137Ba", "quadrupole_coupling_size_MHz": 23.4, "highest_NQR_line_MHz": 13.2}, "Ba3": {"Vzz_1e21_V_per_m2": -3.52, "asymmetry": 0.1, "Vzz_axis": "along a", "isotope": "137Ba", "quadrupole_coupling_size_MHz": 20.1, "highest_NQR_line_MHz": 10.1}, "Ba4": {"Vzz_1e21_V_per_m2": 2.29, "asymmetry": 0.5, "Vzz_axis": "along b", "isotope": "137Ba", "quadrupole_coupling_size_MHz": 13.0, "highest_NQR_line_MHz": 6.78}, "Ag1": {"Vzz_1e21_V_per_m2": -5.63, "asymmetry": 0.59}, "Ag2": {"Vzz_1e21_V_per_m2": -5.82, "asymmetry": 0.64}, "Ag3": {"Vzz_1e21_V_per_m2": -11.6, "asymmetry": 0.94}, "Sn": {"Vzz_1e21_V_per_m2": -12.8, "asymmetry": 0.2}}}, "structure": {"cell": {"a": 4.938, "b": 4.976, "c": 12.199}, "sites": [["Ba", "1a", 0, 0, 0], ["Ba", "1b", 0, 0.5, 0.2786], ["Ba", "1c", 0.5, 0, 0.4995], ["Ba", "1d", 0.5, 0.5, 0.7783], ["Ag", "1a", 0, 0, 0.6978], ["Ag", "1b", 0, 0.5, 0.5764], ["Ag", "1c", 0.5, 0, 0.2005], ["Sn", "1d", 0.5, 0.5, 0.0727]], "relaxed_in": "r²SCAN", "starting_structure": "a calculated one from the Alexandria database"}, "ground_state": {"method": "r²SCAN", "program": "dft", "energy_above_hull_meV_per_atom": 76, "magnetic_order": "none"}, "notes_on_the_results": {"notes": ["At Ag1, Ag2, Ag3 and Sn, a coarser mesh of k-points may change the gradient by up to a quarter, or by 0.04 × 10²¹ V/m² where it is small.", "Where the asymmetry is near 1, Vzz's sign and axis say little."]}, "run_times": {"this_property": ["r²SCAN single point with electric field gradients, 2 runs (8 atoms): 19 s (648 k-points) and 42 s (1,320 k-points) on 16 vCPUs (AMD EPYC)."]}}